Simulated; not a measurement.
{"formula": "NiAsSe", "space_group": "P2_13", "property": "surface energy and work function", "of": {"face": "(1 1 0)", "termination": "half a plane of Se, with Ni2AsSe at 1.04 Å beneath it as cut"}, "method": {"name": "r²SCAN on a slab", "program": "dft", "known_error": "In our r²SCAN tests, work functions were 0.2 eV too low on average and up to 0.7 (37 faces of 16 crystals), and five elements' mean surface energies within 21% of measurement; compounds' are untested."}, "notes": ["The slab has no spin, so any moment that Ni would take up at the face is left out.", "The surface stress is rough: in our test on one face of a metal, it went from 0.8 to 1.9 N/m with the mesh and the thickness.", "The cut leaves half of one plane on each side, and a face that ends in a whole plane can have very different values.", "The cut breaks 10.4 Ni–Se (2.45 Å), 4.1 Ni–As (2.41 Å) and 2.1 As–Se (2.45 Å) bonds per nm², for the two new faces together.", "The slab is bare and stoichiometric. A learned potential (PET-OMat) chose its cut and starting positions, from which r²SCAN relaxed it. A reconstruction may have been missed, and no other thickness was tried."], "structure": {"cell": {"a": 5.843}, "sites": [["Ni", "4a", 0.0041, 0.0041, 0.0041], ["As", "4a", 0.6218, 0.6218, 0.6218], ["Se", "4a", 0.3795, 0.3795, 0.3795]], "relaxed_in": "r²SCAN", "starting_structure": "a measured one from the Crystallography Open Database", "slab": {"atoms": 72, "thickness_A": 12.4, "surface_cell": {"a": 5.84, "b": 16.53, "gamma": 90.0}}}, "values": {"surface_energy_J_per_m2": 0.88, "work_function_eV": 5.14, "tensile_surface_stress_averaged_over_directions_N_per_m": 1.3, "outer_atoms_move_out_from_slab_middle_A": {"Se": 0.04}}, "ground_state": {"method": "r²SCAN", "program": "dft", "energy_above_hull_meV_per_atom": 0, "magnetic_order": "none"}, "notes_on_the_results": {"notes": ["Relaxing forms new As–Se bonds of 2.51 Å in place of severed ones.", "Another cut of this face gives 0.93 J/m², as the mean of its two sides.", "Another cut of this face gives 0.88 J/m²."]}, "run_times": {"this_property": ["The learned potential PET-OMat, first guess at the structure, which DFT may not use (12 atoms): 10 s on 4 vCPUs (AMD EPYC).", "The learned potential PET-OMat, screening and relaxations of candidate slabs, 3 runs (at most 112 atoms): from 78 s (1 face) to 4.2 min (8 faces) on 16 vCPUs (AMD EPYC), summing to 7.5 min.", "r²SCAN relaxation in a fixed cell, 6 runs (cell with vacuum): from 59 s (24 atoms, 49 k-points, 6 steps) to 4.4 min (96 atoms, 12 k-points, 6 steps) on 16 vCPUs (AMD EPYC), summing to 14 min.", "r²SCAN single point, 11 runs: from 35 s (12 atoms, 1,200 k-points) to 3.0 min (96 atoms, 25 k-points, cell with vacuum) on 16 vCPUs (AMD EPYC), summing to 16 min.", "Together these used 10 vCPU-hours.", "These runs were for 6 cuts of its faces together."]}}